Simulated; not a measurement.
{"formula": "Zr6InSn", "space_group": "P-6m2", "property": "surface energy and work function", "of": {"face": "(1 0 -1 0)", "terminations": ["ZrSn, with 2 Zr at 0.91 Å beneath it as cut", "ZrIn, with 2 Zr at 0.92 Å beneath it as cut"]}, "method": {"name": "r²SCAN on a slab", "program": "dft", "known_error": "In our r²SCAN tests, work functions were 0.2 eV too low on average and up to 0.7 (37 faces of 16 crystals), and five elements' mean surface energies within 21% of measurement; compounds' are untested."}, "notes": ["The surface stress is rough: in our test on one face of a metal, it went from 0.8 to 1.9 N/m with the mesh and the thickness.", "The slab's two sides differ, so its energy and stress are their means, and any pair of numbers is in the order of the terminations.", "The slab is bare and stoichiometric. A learned potential (PET-OMat) chose its cut and starting positions, from which r²SCAN relaxed it, with its middle held. A reconstruction may have been missed, and no other thickness was tried.", "The values leave out spin–orbit coupling."], "structure": {"cell": {"a": 6.312, "c": 5.188}, "sites": [["Zr", "3j", 0.4978, 0.5022, 0], ["Zr", "3k", 0.8347, 0.1653, 0.5], ["In", "1a", 0, 0, 0], ["Sn", "1d", "1/3", "2/3", 0.5]], "relaxed_in": "r²SCAN", "starting_structure": "a calculated one from the Alexandria database", "slab": {"atoms": 24, "thickness_A": 16.4, "surface_cell": {"a": 5.19, "b": 6.31, "gamma": 90.0}}}, "values": {"mean_surface_energy_J_per_m2": 1.6, "work_function_eV": [3.93, 3.93], "mean_tensile_surface_stress_averaged_over_directions_N_per_m": 2.3, "outer_atoms_move_out_from_slab_middle_A": [{"Zr": -0.05, "Sn": -0.01}, {"In": 0.01, "Zr": 0.0}]}, "ground_state": {"method": "r²SCAN", "program": "dft", "energy_above_hull_meV_per_atom": 23, "magnetic_order": "none"}, "notes_on_the_results": {"notes": ["The cut breaks 12.2 Zr–In (3.16 Å), 12.2 Zr–Sn (3.16 Å) and 12.2 Zr–Zr (3.11 to 3.13 Å) bonds per nm², for the two new faces together."]}, "run_times": {"this_property": ["The learned potential PET-OMat, first guess at the structure, which DFT may not use (8 atoms): 7 s on 4 vCPUs (AMD EPYC).", "The learned potential PET-OMat, screening and relaxations of candidate slabs, 3 runs (at most 112 atoms): from 37 s (1 face) to 2.6 min (12 faces) on 16 vCPUs (AMD EPYC), summing to 3.9 min.", "r²SCAN relaxation in a fixed cell, 4 runs (24 atoms, cell with vacuum, 6 steps): from 26 s to 2.2 min (both of those: 36 k-points) on 16 vCPUs, summing to 3.9 min.", "r²SCAN single point, 4 runs (24 atoms, cell with vacuum): from 24 s to 51 s (both of those: 81 k-points) on 16 vCPUs (AMD EPYC), summing to 2.5 min.", "r²SCAN single point, 3 runs (8 atoms): from 23 s (1,053 k-points) to 75 s (1,188 k-points) on 4 vCPUs (AMD EPYC), summing to 2.6 min.", "Together these used 2.9 vCPU-hours.", "These runs were for 4 cuts of its faces together."]}}